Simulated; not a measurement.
{"formula": "Li2SO4", "space_group": "P2_1/c", "property": "lattice thermal conductivity", "of": {"temperature_K": 600}, "method": {"name": "the phonons' Boltzmann equation with three-phonon, four-phonon and isotope scattering, and wave-like tunnelling between branches, on forces from r²SCAN", "program": "The DFT code, phono3py 4.13 and FourPhonon 1.3, with our own scripts for the force constants", "known_error": "In our tests near 300 K, some in PBEsol, crystals that were too anharmonic for this method or had imaginary modes came out at 0.3 to 4 times the measured value."}, "notes": ["An element's sites are numbered in the order in which the structure lists them.", "Wavevectors q are in the reciprocal axes of the conventional cell.", "The remaining notes are on the crystal's structure and ground state.", "The gap in r²SCAN is typically 20 to 30% too narrow, by our tests."], "caution": "Some of these results are doubtful; see the notes after them.", "structure": {"cell": {"a": 8.441, "b": 4.949, "c": 8.208, "beta": 107.82}, "sites": [["Li", "4e", 0.1199, 0.0708, 0.2998], ["Li", "4e", 0.3713, 0.0762, 0.0621], ["S", "4e", 0.248, 0.5649, 0.1866], ["O", "4e", 0.1003, 0.0521, 0.7224], ["O", "4e", 0.2247, 0.6409, 0.6577], ["O", "4e", 0.2718, 0.0646, 0.5335], ["O", "4e", 0.3948, 0.5089, 0.3361]], "relaxed_in": "r²SCAN", "starting_structure": "a measured one from the Crystallography Open Database"}, "values": {"conductivity_W_per_m_K": null}, "ground_state": {"method": "r²SCAN", "program": "dft", "energy_above_hull_meV_per_atom": 0, "magnetic_order": "none"}, "notes_on_the_results": {"notes": ["The conductivity isn't settled, since the calculation gives its phonons a mean width of 10.0% of their frequencies, which is too wide for the method, whose limit is 8%. That width may be the method's error, since the crystal has stiff bonds, with phonons up to 1225 cm⁻¹, and where such bonds swing, as in a molecular ion, this method can overstate four-phonon scattering. Without four-phonon scattering, whose calculated rates are unsure once they are so high, the mean width would be 2.5%. The fitted force constants give no imaginary phonon.", "The solution itself came to 1.87 W/(m K), as a mean over directions. That and the figures below may be far off, and count as no values. In our tests, crystals that were too anharmonic mostly came out at 0.4 to 0.9 times their measured conductivities, but CuI at 4 times. The force constants were fitted to the forces in 70 randomly displaced supercells, with Born charges found by perturbation theory with r²SCAN.", "By direction, the solution came to 1.81 W/(m K) along a, 2.03 along b and 1.83 along c, and its principal values are 1.69, 1.89 and 2.03. The lowest lies 33° from the normal to b and c.", "The heat capacity is 3.05 MJ/(m³ K). In displacements as large as classical thermal motion's, the cubic forces are 20% of the harmonic ones. The strongest bonds set that figure, which says little of a loosely held atom. Over all the modes, most of which carry little heat, the phonons' widths are on average 10.0% of their frequencies, and would be 2.5% without four-phonon scattering. Four-phonon collisions make 45% of the scattering of those that carry the heat.", "Half of the heat is carried by phonons below 50 cm⁻¹, and nine tenths below 190, in a spectrum that reaches 1225 and whose widest gap runs from 677 to 1008. Half is carried by free paths of over 13 nm, in modes that hold 0.44% of the heat capacity. Half is carried by phonons that are faster than 2.9 km/s, and half by those that live longer than 4.1 ps. These medians follow whichever modes still carry the heat, so more scattering can raise them.", "By frequency, in steps of 50 cm⁻¹ from zero, the shares of the heat are 49, 35, 3, 4, 3, 0, 0 and 1%, with 5% above 400. By branch, counted from the lowest at each wavevector, the first 6 carry 26, 38, 17, 1, 1 and 1%, and the other 78 together 16%.", "These are the 8 modes with the largest shares of the heat on this mesh of 225 wavevectors, each with its number of equivalent wavevectors, its frequency, speed and lifetime, and their joint share: branch 2 at q = (0, 1/9, 0), ×2, 25 cm⁻¹, 3.4 km/s, 20 ps, 3.9%; branch 2 at q = (1/5, 1/9, 0), ×4, 34 cm⁻¹, 3.1 km/s, 11 ps, 3.4%; branch 2 at q = (1/5, 0, −1/5), ×2, 31 cm⁻¹, 3.3 km/s, 14 ps, 2.9%; branch 2 at q = (0, 1/9, 1/5), ×4, 35 cm⁻¹, 3.3 km/s, 8.3 ps, 2.9%; branch 2 at q = (1/5, 0, 0), ×2, 26 cm⁻¹, 3.0 km/s, 16 ps, 2.8%; branch 3 at q = (0, 0, 1/5), ×2, 42 cm⁻¹, 4.7 km/s, 6.3 ps, 2.7%; branch 1 at q = (1/5, 0, 0), ×2, 21 cm⁻¹, 2.5 km/s, 20 ps, 2.4%; branch 3 at q = (0, 1/9, 1/5), ×4, 59 cm⁻¹, 4.6 km/s, 3.4 ps, 2.3%. The modes nearest Γ also stand for the longer waves that the mesh misses, so their shares, and those of the lowest frequencies, depend on the mesh. The four-phonon rates are sampled at random, so the lifetime and share of a mode that is scattered mostly that way can be far off.", "It would be 93% higher without four-phonon scattering, the same with one isotope of each element, and the same by relaxation times. The rise without four-phonon scattering is more than those collisions' share suggests, partly since it rests on modes with little other scattering, which are sampled coarsely. Tunnelling between modes gives 41% of it, or 0.76 W/(m K), which is left out of the shares of the heat above. Our own correction for the longest sound waves, which phono3py's mesh samples poorly, gives 11% of the conductivity. In grains of 100 nm, whose walls scatter every phonon, it is 1.68 W/(m K), or 90% as much. That includes 0.76 W/(m K) of tunnelling, which was calculated again with the walls' scattering added to the modes' widths. Of the heat in those grains, tunnelling aside, half is carried below 54 cm⁻¹ and nine tenths below 209, and the lowest three branches carry 77%. With tunnelling, the conductivity within such a grain is 1.62 W/(m K) along a, 1.84 along b and 1.62 along c. Tunnelling isn't calculated again for the mean values without four-phonon scattering and with one isotope of each element, but is held at 0.76 W/(m K).", "By the fitted force constants, the lowest optical mode at Γ is 76 cm⁻¹, with 68% of its kinetic energy on O (30% on O3 and 13% on O4) and 25% on S; and the lowest mode of the waves that double the cell, at q = (1/2, 0, 0), is 44 cm⁻¹, moving the atoms mostly along b, with 58% of its kinetic energy on O (17% on O3 and 15% on O1), 29% on S and 12% on Li. A mode can be low because its atoms are heavy, so these shares needn't show which atom is held most loosely.", "At 600 K its phonons are strongly damped. Heat then also shifts their frequencies, which is left out, and can change the value by a third or more. The widths and the four-phonon share may be too high, and the conductivity too low, since the crystal has stiff bonds, with phonons up to 1225 cm⁻¹, and where such bonds swing, as in a molecular ion, this method can overstate four-phonon scattering.", "A separate calculation of its harmonic spectrum, by frozen waves, found no imaginary mode at its own wavevectors.", "The remaining notes are on the crystal's structure and ground state.", "Only estimates put some other structures of this formula higher, so one may still be lower. They rest partly on a stored DFT result in the DFT code's r²SCAN+rVV10, shifted by a fit to the scale of the DFT code's r²SCAN, and partly on a structure that a learned potential relaxed, and DFT didn't."]}, "run_times": {"this_property": ["Drawing of randomly displaced supercells: 4 s on 4 vCPUs (AMD EPYC).", "r²SCAN single point, 74 runs: from 6 s (84 atoms, 4 k-points) to 19 s (140 atoms, 4 k-points) on 16 vCPUs (AMD EPYC), summing to 14 min.", "r²SCAN DFPT permittivity and Born charges with their ground state (28 atoms, 32 k-points, further k-points of its own for the field's response): 15 s on 16 vCPUs (AMD EPYC).", "phono3py and FourPhonon, phonon Boltzmann transport with three-phonon scattering and randomly sampled four-phonon processes, after a fit of force constants to given forces (28 atoms, 225 three-phonon q-points): 10 min on 16 vCPUs (AMD EPYC).", "Together these used 6.5 vCPU-hours."]}}